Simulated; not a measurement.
{"formula": "CsUSe3", "space_group": "Pm-3m", "property": "band gap", "method": {"name": "HSE06, without phonons or spin–orbit coupling", "program": "dft", "known_error": "We have no test on such magnets, and in our tests on four magnetic dioxides of actinides HSE06 missed the measured gap by 0.3 eV on average."}, "notes": ["Whether the gap is direct is judged in the zone of the magnetic cell, which is twice as large as the crystal's primitive cell and folds its bands.", "HSE06 with spin–orbit coupling isn't set up here for magnets.", "Spin–orbit coupling, which is left out, splits a partly filled f shell, and may change this gap markedly.", "The remaining notes are on the crystal's structure and ground state.", "A partly filled 5f shell has several states in r²SCAN, and a calculation can end in one that is up to 0.1 eV per atom above the lowest, with another gap and another ranking of the magnetic orders.", "The ground state's moments on uranium are the spins alone, without the orbital moments that spin–orbit coupling brings. The real moments on uranium, and their order, may be quite different, or they may vanish.", "r²SCAN puts the filled 5f levels of uranium too high and the empty ones too low, so the real gap may be much wider than r²SCAN's.", "The ground state's two gaps alone don't show whether spin–orbit coupling has inverted the bands.", "r²SCAN+rVV10 can choose the wrong magnetic order, or give one to a crystal that really has none."], "structure": {"cell": {"a": 5.453}, "sites": [["Cs", "1a", 0, 0, 0], ["U", "1b", 0.5, 0.5, 0.5], ["Se", "3c", 0, 0.5, 0.5]], "relaxed_in": "r²SCAN+rVV10", "starting_structure": "a calculated one from the Alexandria database"}, "values": {"band_gap_eV": 1.02, "gap_type": "indirect", "least_direct_gap_eV": 1.07, "band_gap_with_spin_orbit_eV": null}, "ground_state": {"method": "r²SCAN+rVV10", "program": "dft", "energy_above_hull_meV_per_atom": 0, "band_gap_eV": 0.56, "band_gap_with_spin_orbit_eV": 0.3, "magnetic_order": "antiferromagnetic"}, "run_times": {"this_property": ["HSE06 single point with band energies, 2 runs (10 atoms, 3×3×3 k-mesh, bands at 4 k-points, spin-polarised): 2.1 to 3.7 min each on 16 vCPUs (AMD EPYC).", "PBEsol+U single point, 4 runs (10 atoms, 2×2×2 k-mesh, spin-polarised): 8 to 14 s each on 4 vCPUs (Intel Xeon), summing to 43 s.", "PBEsol+U search for the lowest filling of the orbitals (10 atoms, 2×2×2 k-mesh, spin-polarised, light settings): 6.1 min on 4 vCPUs (Intel Xeon).", "Together these used 2.0 vCPU-hours."]}}